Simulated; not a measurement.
{"film": "Mo3Si", "face": "Mo₃Si(110)", "precursor": "MoO2Cl2", "co_reactants": ["Si2Cl6", "H2"], "about": "A calculated cycle of thermal atomic layer deposition (ALD), in growth on one face of the film itself, so it says nothing of nucleation on another material. Its values are calculated, and use a measurement only where they say so. The precursor and the process may never have been tried, and volatility wasn't calculated. * marks an adsorbed species, (g) a gas and (s) a solid. Formulas show which atoms are joined, and no multiple bonds.", "caveat": "In rev-vdW-DF2's tests of this slab with Cl, CO and an adatom, a finer k-mesh than the energies' moved an energy of adsorption by up to 0.008 eV (0.5%), a wider cell (where the site was the same) by 0.005 eV (0.3%), and more held layers by 0.05 eV (3.1%), where the percentages are of those energies' mean size.", "series": ["Thermal ALD on Mo₃Si(110) with Si2Cl6 and then H2, in which the metal's precursor changes", "Thermal ALD on Mo₃Si(110) from MoO2Cl2, in which the co-reactant changes", "Thermal ALD from MoO2Cl2 and Si2Cl6 and then H2, in which the film or its face changes"], "conditions": "MoO2Cl2 at 10 Pa for 2 s, then Si2Cl6 at 100 Pa for 10 s, then H2 at 100 Pa for 10 s, each followed by 5 s in vacuum.", "method": {"slab": "The slab was cut from the crystal at rev-vdW-DF2's lattice (a = 4.891 Å), and is 6.7 Å thick, with its lowest 44% of atoms held and Si outermost. In rev-vdW-DF2 it had the lowest surface energy of 15 endings of 5 low-index faces that aren't polar, each in its smallest cell, at chemical potentials midway between those of the film's equilibria with its two neighbouring solids.", "dft": "Plane-wave PAW DFT in our DFT code. Each adsorbed fragment and each step was calculated alone on a slab about 11 to 14 Å wide. Learned potentials proposed poses and paths, and rev-vdW-DF2 gave the structures and the adsorbates' harmonic vibrations. r²SCAN+rVV10, optB88-vdW and RPBE are single points on those. optB88-vdW is close kin to rev-vdW-DF2, so their agreement shows little. RPBE has no dispersion, and can leave a molecule unbound on those structures, which acts as a false barrier to its landing, so its kinetics means little for bulky precursors.", "network": "The steps were listed by rule: the loss of each ligand, the scissions of small fragments, chosen transfers of H and of ligands, and the ways to volatile products. A step outside that list may be faster. A metal complex or silane that any of our cycles doses is taken only in the pose in which it lands, even where a step makes it on the face. Some have a form that is lower by 0.2 to about 2 eV, so such a step can be far too slow.", "rates": "Harmonic transition-state theory, on the adsorbates' own modes less a saddle's lowest, with those under 50 cm⁻¹ raised to that, and ideal gases with their full entropy. There's no tunnelling, and equivalent paths count once. Diffusion and a molecule's landing in its adsorbed state are assumed to have no barrier. An atom joins or leaves a solid, with no barrier, as a bare adatom. On a flat face a lone one usually lies well above the solid, so the last ligand may leave more easily at a real step or island. A metal atom can also do so with one of the face's O, as at a kink, and in a further run with one halogen. Either can give etching, which may or may not be real. Where DFT's layers of a compound film's own elements, or of Al or Zn, gather into islands, atoms also pass straight between those and the solids, which can speed etching as well as growth, though a step's values are a lone adatom's. Other atoms first have to leave theirs.", "simulation": "Our own mean-field rate equations, with 15 sites a nm² and nothing fitted to measurements, ran from the clean face for up to 100 cycles. Residues can go on building up for thousands, so even a growth that isn't marked as still changing may later fall, or stop. By-products never return, one with a metal, Si or B but no C or H leaves no faster than its vapour pressure in that functional allows (where it isn't also a reactant, and the calculated solids and 100 Pa of O2 can make it up; RPBE's is often many powers of ten above the others', and can give false etching), and the face keeps its structure. In a cycle, residues stay on top and block the face, and a solid that their chemical potentials favour is only noted. The precursor was also run by itself, on the steps that all its cycles on this face share, and once more with its metal's carbides, nitrides, oxides and phosphides free to grow and one atomic layer of the film within reach. Any carbon of its own can also become graphite, with no barrier, in a third such run, and in no other. In those three its own O, and its N except on a nitride, are crowded as its other fragments are. No other solid has a surface of its own, so the model can miss the growth of an oxide that ends a real window. The cycles ended sooner only where they repeated exactly, or were very slow to integrate. Any others are marked as still changing if their deposit varied by over 5% plus 0.005 atoms a nm² in the last 30, unless they swing. A swing's mean can depend on the time steps. The metal and each calculated compound of the film's two elements can grow, with no barrier to nucleation or to mixing, though a bare metal atom reaches a compound only through its pure solid, and one atomic layer of the earlier film can react in each cycle, or in the whole of a reactant's run by itself. Many windows rest on that depth. Si or B that nothing takes up stays adsorbed, so its dose limits itself by assumption. Bare foreign adatoms that are under 1e-20 a site name no solid, unless the face also holds islands of them, or bare carbon chains.", "crowding": "A fragment's binding weakens as in DFT's layers of it, or of one with the same two or more atoms other than H, and steeply beyond the densest, which a small cell can make too sharp for a large ligand. Any other, and NH3, is raised by the layer's spreading pressure times its van der Waals footprint, and if it's volatile by at most its binding. Any attraction in DFT's layers is left out, unless single atoms gather into islands. A gas with a calculated vapour pressure counts as volatile above 1e-4 Pa, a sharp switch that can itself start or stop the growth. Only this cycle's own layers lend their curves, so another cycle on this face may crowd the same fragment differently. A molecule that may lie on top of the layer takes almost no room, so one that evaporates slowly can pile up past a layer. A metal complex's saddle is raised as its reactants are, and any other by the mean of its two sides. There are no hydrogen bonds between unlike species, so NH3 and H2O are hindered too much. In 5678 of our rev-vdW-DF2 calculations of a fragment or a saddle in a layer of another, made after this rule was chosen, the mean rise was 0.52 eV, and 0.80 eV by this rule, whose mean error was 0.50 eV (77% of the rises' mean size). 40% of those layers were of O, CO, Cl or F, and 75% on pure metals. A full layer can jam, since a step's products need their whole size in it, which can give a false lack of growth. Growth can be very sensitive to those sizes: making one residue 7% smaller cut one cycle's a hundredfold, and giving fragments that differ only in H their own sizes, in place of one, moved some onsets by over 200 K, in several functionals alike. The model also assumes that H crowds only H, that bare metal atoms crowd only each other, that a co-reactant's own O, N, halogen, Si, B, Al or Zn species crowd only each other (but for O beside a halide or oxide precursor), and that all the rest crowd each other. In DFT's layers those groups do crowd each other. The assumption stands in for a real layer's defects and for reactions on top of it, so the groups' amounts can add up to more than a real face holds. One further run has a single group."}, "checks_against_measurements": ["This model missed our pass mark against published processes (70% of each outcome right, and temperatures within 50 K, better than guessing their median and 75% in order). So did an earlier version, whose cases guided its changes. It ran at its own doses, on flat faces, and is fitted to no case, but wasn't built blind to any. Growth counted, self-limited or not, at any temperature that the paper tried, unless one foreign solid stayed favoured. The figures are rev-vdW-DF2's. Its new cases are too few for a pass. Of 6 processes that grew the metal, it grew it in 3, but all of those are just old cases with one more dose. In 6 that grew an oxide or a nitride, it grew no metal, but nothing else either. For 7 precursors, its temperatures of decomposition were a mean 219 K from the published ones (42% of the absolute temperature; +162 K with its sign), or 120 K (23%; +40 K) if their carbon can become graphite, against 85 K for guessing their median. Many of the published ones are only upper bounds, and one is disputed. On the old cases, which are no test of the changes, it grew the metal in 19 of the 24 that did (RPBE in 4, and rev-vdW-DF2 in 2 if every adsorbate crowds every other), and wrongly in 3 of the 11 that didn't. It was off by 78 K (16%; +58 K) in 18 lowest reported temperatures of growth, against 47 K for guessing, and by 267 K (50%; +255 K) in 8 of decomposition, or 126 K (24%; +37 K) with graphite, against 86 K. Temperatures outside 50 to 650 °C count as those ends, and without graphite 9 of the 15 precursors didn't decompose below 650 °C. Most of the processes that grew the metal burn the ligands of Ru, Rh or Ir, and none confirms the model's growth from a chloride, or of a silicide or an aluminide.", "Against the tabulated enthalpies of 26 whole reactions of 12 precursors (halides, carbonyls and RuO₄), for each molecule of precursor, the mean absolute error was 1.57 eV (47% of the mean size) in rev-vdW-DF2, 1.59 (47%) in r²SCAN+rVV10, 1.94 (57%) in optB88-vdW and 1.76 (52%) in RPBE. Every one was too far uphill in every method, so the methods' spread doesn't show this error. VASP repeated three of them in all but RPBE, and was a further 0.05 to 0.36 eV uphill (2% to 13% of the error). In rev-vdW-DF2, 93 differences between them of over 0.3 eV (5.1 on average) were 15% off, and 95% had the right sign. So rev-vdW-DF2 missed our pass mark (0.5 eV and 15%). For 3 that burn two precursors' ligands, the mean absolute error was 5.53 eV (8.9% of the mean size) in rev-vdW-DF2, 4.46 (7.1%) in r²SCAN+rVV10, 5.67 (9.1%) in optB88-vdW and 4.88 (7.8%) in RPBE. So rev-vdW-DF2 missed our pass mark (the same).", "Against 15 barriers of small molecules on Ru, Rh, Ir and NiAl, derived from measurements (three are those of functionals that match molecular beams, one of them RPBE), the mean absolute error was 0.41 eV (46% of the mean size) in rev-vdW-DF2, 0.50 (55%) in r²SCAN+rVV10, 0.35 (39%) in optB88-vdW and 0.16 (18%) in RPBE. On average rev-vdW-DF2 put the 7 from the gas 0.56 eV (77%) too low, the 5 splittings on the surface 0.29 eV (31%) too low and the 3 recombinations 0.28 eV (22%) too high. In rev-vdW-DF2, 29 differences between them of over 0.2 eV (0.87 on average) were 58% off, and 86% had the right sign. So rev-vdW-DF2 missed our pass mark (0.2 eV and 25%, with differences under 50% off and 85% right in sign). RPBE met it. Trends between faces are barely tested. No measured case had a halogen, a precursor or a large ligand, or was on Mo or a silicide.", "Against 9 binding energies of H, O and small molecules on Ru, Rh and Ir, derived from measurements, the mean absolute error was 0.33 eV (29% of the mean size) in rev-vdW-DF2, 0.49 (43%) in r²SCAN+rVV10, 0.33 (29%) in optB88-vdW and 0.29 (25%) in RPBE. In rev-vdW-DF2, all of them were too strong. RPBE's error is mostly that of NH₃ and two alkanes, which it binds too weakly or not at all. In rev-vdW-DF2, 7 differences between them of over 0.2 eV (0.61 on average) were 25% off, and 100% had the right sign. So rev-vdW-DF2 missed our pass mark (0.2 eV and 25%, with differences under 50% off and 85% right in sign). Trends between faces are barely tested. No measured case had a halogen, a precursor or a large ligand, or was on Mo or a compound."], "this_network": {"fragments": 50, "steps": {"with a saddle": 73, "with no saddle on their lowest proposed path": 4, "with an estimated top": 3, "dropped, since a fragment of theirs falls apart by itself": 1}, "layers": 9}, "how_steps_are_given": "Each functional's list is the reaction energy and the barrier (electronic, in eV), and log10 of the rate constant per second at 200, 300 and 400 °C. All are for the bare face, and count from reactants that lie apart, so crowding changes them. A rate is the constant times each reactant's coverage, and a landing's is for one site at its dose's pressure. The bonds and the prefactor are rev-vdW-DF2's, and the prefactor goes with the electronic barrier at 300 °C. The lists of fastest steps rank only scissions, chosen transfers and desorption, and not additions or most other reverse steps, which may be faster.", "cycle": {"simulation": "rev-vdW-DF2's at 300 °C", "outcome": "self-limited growth, with solid SiO2 favoured; a dose converts or removes nearly all of the main solid within reach, so the amounts may depend on that assumed depth", "its last cycle's balance for each Mo atom, to two figures, without traces but with side reactions, which an endless supply of gas can make huge": "1.2 MoO2Cl2(g) + 2.2 Si2Cl6(g) + 3.6 H2(g) → 0.092 Mo5Si3(s) + 0.18 Mo3Si(s) + 0.21 MoOCl3(g) + 1.8 SiCl4(g) + 0.4 SiCl3OH(g) + 1.1 SiHCl3(g) + 0.64 SiCl2(g) + 2 HCl(g) + 1.8 H2O(g)", "route": "One closed route along that cycle's net flows, for one unit of Mo3Si. Others run beside it, so its net reaction needn't be the balance.", "net": {"reaction": "3 MoO2Cl2(g) + 5 Si2Cl6(g) + 6 H2(g) → Mo3Si(s) + 9 SiCl4(g) + 6 H2O(g)", "electronic energy, and free energy at 200, 300 and 400 °C with each gas at 1 bar, in eV": {"rev-vdW-DF2": [-4.59, -4.07, -4.15, -4.2], "r²SCAN+rVV10": [-5.91, -5.39, -5.46, -5.51], "optB88-vdW": [-3.42, -2.9, -2.98, -3.03], "RPBE": [-3.7, -3.18, -3.26, -3.31]}, "agreement": "The functionals agree on the sign at 300 °C, where they differ by up to 2.48 eV, or 63% of its mean size.", "by_other_methods": {"about": "Enthalpy at 298 K, partly from measurement. The gases and the solid's free atoms are in each method, in Gaussians, with rev-vdW-DF2's vibrations. The atoms condense by their elements' measured enthalpies of sublimation (CRC Handbook, 2000), and a compound forms from its elements in rev-vdW-DF2. It has no spin–orbit coupling, whose lowering of a heavy atom would put deposition further downhill. No rate or simulation uses it. Against the tabulated enthalpies of 12 reductions of gaseous halides and oxides by H₂, the mean absolute error was 0.46 eV (20% of the mean size) in ωB97M-V, 0.55 (23%) in ωB97M(2) and 0.35 (15%) in CCSD(T). So ωB97M-V missed our pass mark (0.5 eV and 15%). On the 26 reactions by which the slabs' methods were checked, the mean absolute error was 0.72 eV (21% of the mean size) in ωB97M-V, 0.85 (25%) in ωB97M(2) and 0.32 (9.4%) in CCSD(T). On the 3 that burn ligands, the mean absolute error was 1.68 eV (2.7% of the mean size) in ωB97M-V, 1.68 (2.7%) in ωB97M(2) and 0.32 (2.1%) in CCSD(T) (on the 1 that gave a value). No scored case had Rh or Ir.", "enthalpy_at_25_°C_eV": {"CCSD(T)": -8.84, "ωB97M-V": -10.51, "ωB97M(2)": -7.42}}}, "doses": [{"dose": "MoO2Cl2", "sum": "9/4 Mo5Si3(s) + 3 MoO2Cl2(g) → 19/4 Mo3Si(s) + 2 SiCl3* + 6 O*", "steps": [{"step": "MoO2Cl2(g) → MoO2Cl2*", "times": "3", "rev-vdW-DF2": [-2.97, 0.0, 3.8, 3.7, 3.7], "r²SCAN+rVV10": [-3.19, 0.0, 3.8, 3.7, 3.7], "optB88-vdW": [-2.95, 0.0, 3.8, 3.7, 3.7], "RPBE": [-0.97, 0.0, 3.8, 3.7, 3.7]}, {"step": "MoO2Cl2* → MoO2Cl* + Cl*", "times": "3", "rev-vdW-DF2": [-0.13, 0.3, 9.6, 10.2, 10.6], "r²SCAN+rVV10": [-0.15, 0.3, 9.7, 10.2, 10.6], "optB88-vdW": [-0.12, 0.32, 9.4, 10.0, 10.5], "RPBE": [-0.59, 0.0, 12.9, 12.9, 12.9], "bonds_at_the_saddle": "Mo–Cl 3.25 Å", "log10_prefactor": 12.8}, {"step": "MoO2Cl* → MoO2* + Cl*", "times": "3", "rev-vdW-DF2": [-0.09, 0.36, 9.1, 9.8, 10.2], "r²SCAN+rVV10": [0.0, 0.44, 8.3, 9.1, 9.6], "optB88-vdW": [-0.08, 0.35, 9.2, 9.8, 10.3], "RPBE": [-0.13, 0.45, 8.1, 8.9, 9.5], "bonds_at_the_saddle": "Mo–Cl 3.69 Å", "log10_prefactor": 12.9}, {"step": "MoO2* → MoO* + O*", "times": "3", "rev-vdW-DF2": [0.81, 1.22, 0.1, 2.4, 3.9], "r²SCAN+rVV10": [0.9, 1.28, -0.5, 1.9, 3.5], "optB88-vdW": [0.82, 1.21, 0.2, 2.4, 4.0], "RPBE": [0.94, 1.32, -1.0, 1.4, 3.1], "bonds_at_the_saddle": "Mo–O 2.89 Å", "log10_prefactor": 13.1}, {"step": "MoO* → Mo(s) + O*, as at a kink, with no saddle by assumption", "times": "3", "reaction_energy_eV": {"rev-vdW-DF2": -0.57, "r²SCAN+rVV10": -0.6, "optB88-vdW": -0.57, "RPBE": -0.37}}, {"step": "3/4 Mo5Si3(s) → 5/4 Mo3Si(s) + Si*", "times": "19/5", "reaction_energy_eV": {"rev-vdW-DF2": 0.36, "r²SCAN+rVV10": 0.43, "optB88-vdW": 0.37, "RPBE": 0.46}}, {"step": "5/3 Mo(s) + Si* → 1/3 Mo5Si3(s)", "times": "9/5", "reaction_energy_eV": {"rev-vdW-DF2": -0.64, "r²SCAN+rVV10": -0.76, "optB88-vdW": -0.61, "RPBE": -0.73}}, {"step": "Cl* + Si* → SiCl*", "times": "2", "rev-vdW-DF2": [0.14, 0.37, 8.5, 9.2, 9.6], "r²SCAN+rVV10": [0.07, 0.43, 7.8, 8.7, 9.2], "optB88-vdW": [0.07, 0.35, 8.7, 9.4, 9.8], "RPBE": [-0.12, 0.26, 9.6, 10.1, 10.5], "bonds_at_the_saddle": "Si–Cl 2.30 Å", "log10_prefactor": 12.5}, {"step": "SiCl* + Cl* → SiCl2*", "times": "2", "rev-vdW-DF2": [-0.01, 0.41, 8.0, 8.8, 9.3], "r²SCAN+rVV10": [0.02, 0.48, 7.3, 8.2, 8.8], "optB88-vdW": [-0.05, 0.39, 8.2, 9.0, 9.5], "RPBE": [0.03, 0.33, 8.8, 9.5, 9.9], "bonds_at_the_saddle": "Cl–Si 2.25 Å", "log10_prefactor": 12.4}, {"step": "SiCl2* + Cl* → SiCl3*", "times": "2", "rev-vdW-DF2": [-0.09, 0.25, 10.3, 10.8, 11.1], "r²SCAN+rVV10": [-0.09, 0.33, 9.4, 10.0, 10.5], "optB88-vdW": [-0.14, 0.22, 10.6, 11.0, 11.3], "RPBE": [-0.15, 0.29, 9.8, 10.4, 10.8], "bonds_at_the_saddle": "Si–Cl 3.01 Å", "log10_prefactor": 12.9}]}, {"dose": "Si2Cl6", "sum": "5 Si2Cl6(g) + 2 SiCl3* + 3 O* → 9 SiCl4(g) + 3 SiO*", "steps": [{"step": "Si2Cl6(g) → Si2Cl6*", "times": "5", "rev-vdW-DF2": [-0.66, 0.0, 4.7, 4.7, 4.6], "r²SCAN+rVV10": [-0.71, 0.0, 4.7, 4.7, 4.6], "optB88-vdW": [-0.74, 0.0, 4.7, 4.7, 4.6], "RPBE": [0.93, 0.93, -10.2, -8.2, -6.8]}, {"step": "Si2Cl6* → 2 SiCl3*", "times": "5", "note": "Its top isn't a converged saddle, but is held where a learned potential's was.", "rev-vdW-DF2": [-2.06, 0.08, 12.7, 12.8, 12.9], "r²SCAN+rVV10": [-1.88, 0.56, 7.5, 8.5, 9.2], "optB88-vdW": [-2.0, 0.24, 10.9, 11.3, 11.6], "RPBE": [-2.04, 0.69, 6.2, 7.4, 8.3], "log10_prefactor": 13.5}, {"step": "SiCl3* → SiCl2* + Cl*", "times": "3", "rev-vdW-DF2": [0.09, 0.33, 9.5, 10.1, 10.6], "r²SCAN+rVV10": [0.09, 0.42, 8.7, 9.4, 10.0], "optB88-vdW": [0.14, 0.35, 9.3, 10.0, 10.4], "RPBE": [0.15, 0.45, 8.3, 9.2, 9.7], "bonds_at_the_saddle": "Si–Cl 3.01 Å", "log10_prefactor": 13.1}, {"step": "SiCl2* → SiCl* + Cl*", "times": "3", "rev-vdW-DF2": [0.01, 0.42, 8.3, 9.1, 9.6], "r²SCAN+rVV10": [-0.02, 0.46, 7.8, 8.7, 9.3], "optB88-vdW": [0.05, 0.44, 8.1, 8.9, 9.5], "RPBE": [-0.03, 0.31, 9.5, 10.0, 10.4], "bonds_at_the_saddle": "Cl–Si 2.25 Å", "log10_prefactor": 12.7}, {"step": "SiCl* → Cl* + Si*", "times": "3", "rev-vdW-DF2": [-0.14, 0.24, 10.0, 10.4, 10.7], "r²SCAN+rVV10": [-0.07, 0.36, 8.7, 9.3, 9.8], "optB88-vdW": [-0.07, 0.27, 9.6, 10.1, 10.5], "RPBE": [0.12, 0.39, 8.4, 9.1, 9.6], "bonds_at_the_saddle": "Si–Cl 2.30 Å", "log10_prefactor": 12.5}, {"step": "SiCl3* + Cl* → SiCl4*", "times": "9", "note": "Its top is the highest of several saddles.", "rev-vdW-DF2": [1.21, 1.47, -3.3, -0.5, 1.4], "r²SCAN+rVV10": [1.04, 1.39, -2.5, 0.1, 2.0], "optB88-vdW": [1.14, 1.47, -3.3, -0.5, 1.4], "RPBE": [0.78, 1.41, -2.6, 0.0, 1.9], "bonds_at_the_saddle": "Si–Cl 2.14 Å", "log10_prefactor": 12.4}, {"step": "SiCl4* → SiCl4(g)", "times": "9", "rev-vdW-DF2": [0.43, 0.43, 11.7, 12.3, 12.7], "r²SCAN+rVV10": [0.47, 0.47, 11.3, 11.9, 12.4], "optB88-vdW": [0.54, 0.54, 10.6, 11.3, 11.9], "RPBE": [-0.3, 0.0, 13.0, 13.1, 13.1], "log10_prefactor": 16.1}, {"step": "Si* + O* → SiO*", "times": "3", "rev-vdW-DF2": [-0.15, 0.57, 6.6, 7.7, 8.4], "r²SCAN+rVV10": [-0.24, 0.6, 6.3, 7.4, 8.2], "optB88-vdW": [-0.15, 0.57, 6.5, 7.6, 8.4], "RPBE": [-0.25, 0.67, 5.5, 6.8, 7.6], "bonds_at_the_saddle": "O–Si 2.29 Å", "log10_prefactor": 12.7}]}, {"dose": "H2", "sum": "15/4 Mo3Si(s) + 6 H2(g) + 3 SiO* + 3 O* → 9/4 Mo5Si3(s) + 6 H2O(g)", "steps": [{"step": "H2(g) → H2*", "times": "6", "rev-vdW-DF2": [-0.38, 0.0, 5.8, 5.7, 5.7], "r²SCAN+rVV10": [-0.45, 0.0, 5.8, 5.7, 5.7], "optB88-vdW": [-0.32, 0.0, 5.8, 5.7, 5.7], "RPBE": [-0.16, 0.0, 4.8, 4.7, 4.7]}, {"step": "SiO* → Si* + O*", "times": "3", "rev-vdW-DF2": [0.15, 0.72, 4.9, 6.2, 7.1], "r²SCAN+rVV10": [0.24, 0.84, 3.7, 5.2, 6.3], "optB88-vdW": [0.15, 0.72, 4.9, 6.3, 7.2], "RPBE": [0.25, 0.93, 2.7, 4.4, 5.6], "bonds_at_the_saddle": "O–Si 2.29 Å", "log10_prefactor": 12.6}, {"step": "H2* + O* → OH* + H*", "times": "6", "rev-vdW-DF2": [0.16, 0.51, 7.7, 8.6, 9.2], "r²SCAN+rVV10": [0.08, 0.5, 7.8, 8.6, 9.2], "optB88-vdW": [0.2, 0.52, 7.6, 8.5, 9.1], "RPBE": [-0.05, 0.49, 7.9, 8.7, 9.3], "bonds_at_the_saddle": "H–H 0.95 Å, H–O 1.37 Å", "log10_prefactor": 13.0}, {"step": "2 OH* → H2O* + O*", "times": "6", "rev-vdW-DF2": [0.32, 0.32, 8.4, 9.1, 9.6], "r²SCAN+rVV10": [0.36, 0.36, 8.0, 8.7, 9.3], "optB88-vdW": [0.35, 0.35, 8.1, 8.8, 9.4], "RPBE": [0.6, 0.6, 5.4, 6.6, 7.5], "bonds_at_the_saddle": "O–H 1.22 Å, H–O 1.22 Å", "log10_prefactor": 11.9}, {"step": "H2O* → H2O(g)", "times": "6", "rev-vdW-DF2": [0.6, 0.6, 9.9, 10.8, 11.4], "r²SCAN+rVV10": [0.7, 0.7, 8.9, 10.0, 10.7], "optB88-vdW": [0.6, 0.6, 9.8, 10.8, 11.4], "RPBE": [0.2, 0.2, 13.0, 13.1, 13.1], "log10_prefactor": 16.1}, {"step": "H* + O* → OH*", "times": "6", "rev-vdW-DF2": [-0.04, 0.97, 3.9, 5.6, 6.8], "r²SCAN+rVV10": [-0.08, 1.03, 3.3, 5.1, 6.4], "optB88-vdW": [-0.07, 0.99, 3.7, 5.5, 6.7], "RPBE": [-0.34, 0.9, 4.6, 6.2, 7.3], "bonds_at_the_saddle": "O–H 1.38 Å", "log10_prefactor": 14.1}, {"step": "5/4 Mo3Si(s) + Si* → 3/4 Mo5Si3(s)", "times": "3", "reaction_energy_eV": {"rev-vdW-DF2": -0.36, "r²SCAN+rVV10": -0.43, "optB88-vdW": -0.37, "RPBE": -0.46}}]}]}, "competing_reactions": {"fastest_steps_of_each_reactant_and_ligand": {"MoO2Cl2*": [{"step": "MoO2Cl2* → MoO2Cl* + Cl*", "values": "as above"}, {"step": "MoO2Cl2* → MoOCl2* + O*", "rev-vdW-DF2": [0.03, 0.72, 5.9, 7.2, 8.2], "r²SCAN+rVV10": [0.09, 0.72, 5.9, 7.3, 8.2], "optB88-vdW": [0.02, 0.7, 6.1, 7.4, 8.3], "RPBE": [-0.2, 0.55, 7.7, 8.7, 9.5], "bonds_at_the_saddle": "Mo–O 2.71 Å", "log10_prefactor": 13.6}, {"step": "MoO2Cl2* + Si* → MoO2Cl* + SiCl*", "rev-vdW-DF2": [0.01, 0.83, 3.7, 5.2, 6.3], "r²SCAN+rVV10": [-0.08, 0.79, 4.1, 5.6, 6.6], "optB88-vdW": [-0.04, 0.82, 3.7, 5.3, 6.3], "RPBE": [-0.71, 0.68, 5.3, 6.6, 7.5], "bonds_at_the_saddle": "Mo–Cl 3.60 Å, Cl–Si 2.19 Å", "log10_prefactor": 12.5}, {"step": "MoO2Cl2* → MoO2Cl2(g)", "rev-vdW-DF2": [2.97, 2.97, -12.4, -7.0, -3.3], "r²SCAN+rVV10": [3.19, 3.19, -14.7, -8.9, -4.9], "optB88-vdW": [2.95, 2.95, -12.2, -6.9, -3.2], "RPBE": [0.97, 0.97, 8.9, 10.6, 11.7], "log10_prefactor": 19.1}], "Si2Cl6*": [{"step": "Si2Cl6* → 2 SiCl3*", "values": "as above"}, {"step": "Si2Cl6* → SiCl2SiCl3* + Cl*", "note": "Its top is the highest of several saddles.", "rev-vdW-DF2": [-1.39, 0.02, 11.9, 12.0, 12.0], "r²SCAN+rVV10": [-1.23, 0.07, 11.5, 11.6, 11.7], "optB88-vdW": [-1.33, 0.05, 11.6, 11.7, 11.8], "RPBE": [-1.27, 0.13, 10.8, 11.1, 11.2], "bonds_at_the_saddle": "Si–Cl 2.13 Å", "log10_prefactor": 12.2}, {"step": "Si2Cl6* → Si2Cl6(g)", "rev-vdW-DF2": [0.66, 0.66, 10.9, 11.9, 12.6], "r²SCAN+rVV10": [0.71, 0.71, 10.4, 11.5, 12.3], "optB88-vdW": [0.74, 0.74, 10.0, 11.2, 12.0], "RPBE": [-0.93, 0.0, 13.0, 13.1, 13.1], "log10_prefactor": 17.7}], "H2*": [{"step": "H2* → H2(g)", "rev-vdW-DF2": [0.38, 0.38, 11.6, 12.2, 12.5], "r²SCAN+rVV10": [0.45, 0.45, 10.9, 11.5, 12.0], "optB88-vdW": [0.32, 0.32, 12.2, 12.6, 12.9], "RPBE": [0.16, 0.16, 13.0, 13.1, 13.1], "log10_prefactor": 15.5}, {"step": "H2* → 2 H*", "rev-vdW-DF2": [0.2, 0.24, 10.7, 11.1, 11.3], "r²SCAN+rVV10": [0.16, 0.26, 11.1, 11.4, 11.6], "optB88-vdW": [0.27, 0.27, 9.9, 10.4, 10.7], "RPBE": [0.3, 0.3, 9.7, 10.2, 10.6], "bonds_at_the_saddle": "H–H 1.39 Å", "log10_prefactor": 13.2}, {"step": "H2* + O* → OH* + H*", "values": "as above"}]}, "the_precursor_alone": {"about": "One dose and purge of the precursor on the clean face at 400 °C, in rev-vdW-DF2's simulation.", "gases_given_off_less_taken_up_per_nm2": {"MoO2Cl2(g)": -10, "MoOCl3(g)": 5.8, "SiCl4(g)": 0.6, "MoCl4(g)": 0.014}, "left_on_each_nm2": {"O*": 14, "SiO*": 0.17}, "one_of_its_routes": "MoO2Cl2(g) → 1/3 Mo(s) + 2/3 MoOCl3(g) + 4/3 O*", "steps": [{"step": "MoO2Cl2(g) → MoO2Cl2*", "values": "as above"}, {"step": "MoO2Cl2* → MoO2Cl* + Cl*", "values": "as above"}, {"step": "MoO2Cl* → MoOCl* + O*", "rev-vdW-DF2": [0.12, 0.81, 4.6, 6.1, 7.1], "r²SCAN+rVV10": [0.15, 0.85, 4.2, 5.7, 6.8], "optB88-vdW": [0.12, 0.8, 4.7, 6.2, 7.2], "RPBE": [0.18, 0.99, 2.6, 4.4, 5.7], "bonds_at_the_saddle": "Mo–O 2.42 Å", "log10_prefactor": 13.2}, {"step": "MoOCl* → MoO* + Cl*", "times": "1/3", "rev-vdW-DF2": [0.6, 3.1, 4.7, 5.9], "r²SCAN+rVV10": [0.75, 0.97, 2.0, 3.8, 5.1], "optB88-vdW": [0.62, 0.89, 2.9, 4.6, 5.7], "RPBE": [0.63, 1.02, 1.5, 3.4, 4.7], "bonds_at_the_saddle": "Mo–Cl 3.73 Å", "log10_prefactor": 12.4}, {"step": "MoOCl* + Cl* → MoOCl2*", "times": "2/3", "rev-vdW-DF2": [0.03, 0.17, 10.4, 10.7, 10.9], "r²SCAN+rVV10": [0.09, 0.21, 9.9, 10.3, 10.6], "optB88-vdW": [0.02, 0.16, 10.5, 10.8, 11.0], "RPBE": [0.2, 0.41, 7.8, 8.5, 9.1], "bonds_at_the_saddle": "Mo–Cl 2.75 Å", "log10_prefactor": 12.2}, {"step": "MoOCl2* + Cl* → MoOCl3*", "times": "2/3", "rev-vdW-DF2": [0.19, 0.33, 8.8, 9.4, 9.9], "r²SCAN+rVV10": [0.18, 0.35, 8.6, 9.3, 9.7], "optB88-vdW": [0.19, 0.31, 9.0, 9.6, 10.0], "RPBE": [0.49, 0.49, 7.0, 8.0, 8.7], "bonds_at_the_saddle": "Mo–Cl 3.65 Å", "log10_prefactor": 12.4}, {"step": "MoOCl3* → MoOCl3(g)", "times": "2/3", "rev-vdW-DF2": [3.24, 3.24, -13.8, -8.0, -3.9], "r²SCAN+rVV10": [3.25, 3.25, -13.9, -8.0, -4.0], "optB88-vdW": [3.18, 3.18, -13.2, -7.4, -3.4], "RPBE": [1.2, 1.2, 8.0, 10.0, 11.4], "log10_prefactor": 20.5}, {"step": "MoO* → Mo(s) + O*, as at a kink, with no saddle by assumption", "times": "1/3", "values": "as above"}]}, "by_thermodynamics": {"about": "Each reactant's most favourable overall reaction by itself or with the film, whatever its rate, among the calculated solids and this network's gases, by rev-vdW-DF2's free energy at 300 °C.", "MoO2Cl2": {"reaction": "Mo3Si(s) + MoO2Cl2(g) → MoCl2(s) + SiO2(s) + 3 Mo(s)", "electronic energy, and free energy at 200, 300 and 400 °C with each gas at 1 bar, in eV": {"rev-vdW-DF2": [-3.62, -2.4, -2.17, -1.94], "r²SCAN+rVV10": [-4.18, -2.96, -2.73, -2.5], "optB88-vdW": [-4.03, -2.81, -2.58, -2.35], "RPBE": [-2.01, -0.79, -0.56, -0.33]}, "agreement": "The functionals agree on the sign at 300 °C, where they differ by up to 2.17 eV, or 108% of its mean size."}, "Si2Cl6": {"reaction": "5/8 Mo3Si(s) + Si2Cl6(g) → 3/8 Mo5Si3(s) + 3/2 SiCl4(g)", "electronic energy, and free energy at 200, 300 and 400 °C with each gas at 1 bar, in eV": {"rev-vdW-DF2": [-0.46, -0.73, -0.78, -0.82], "r²SCAN+rVV10": [-0.54, -0.81, -0.86, -0.91], "optB88-vdW": [-0.35, -0.62, -0.67, -0.72], "RPBE": [-0.49, -0.76, -0.81, -0.86]}, "agreement": "The functionals agree on the sign at 300 °C, where they differ by up to 0.19 eV, or 24% of its mean size."}, "H2": "none"}, "decomposition_in_the_gas": {"method": "Single points in Gaussian bases in our DFT code, on PBE0-D3(BJ) structures, for the single steps that a search with the learned potential OrbMol-v2 found likeliest. Saddles have transition-state theory's rates, and bonds that break without one a ceiling, from rejoining at every collision. The rates are for 10 Pa of the vapour in 100 Pa of N2, and are forward ones alone, so less is lost where the products rejoin. Surfaces, chains and routes of several steps aren't counted, and can be far faster. Against 5 measured rates of silanes' and aluminium alkyls' eliminations at high pressure, the rates were off by a mean factor of 18.1 in ωB97M-V, 19.8 in PBE0-D3(BJ) and 86.0 in r²SCAN-D4. As free-energy barriers, in ωB97M-V, 8 differences between them of over 0.2 eV (0.68 on average) were 29% off, and 100% had the right sign. So ωB97M-V missed our pass mark (tenfold, with differences under 50% off and 85% right in sign). No transition metal's rate was checked, nor the slowing at low pressure. These rates aren't in the simulation.", "MoO2Cl2": {"fastest_at_400_°C": "MoO2Cl2 → MoO2Cl + Cl", "log10 of a ceiling on the calculated channels' forward rate per second at 200, 300 and 400 °C": {"ωB97M-V": [-27.8, -20.4, -15.4], "PBE0-D3(BJ)": [-28.8, -21.3, -16.1], "r²SCAN-D4": [-30.6, -22.7, -17.2], "ωB97M(2)": [-29.0, -21.4, -16.2], "CCSD(T)": [-27.8, -20.5, -15.4]}}, "Si2Cl6": {"fastest_at_400_°C": "Si2Cl6 → SiCl4 + SiCl2", "log10 of the calculated channels' forward rate per second at 200, 300 and 400 °C": {"ωB97M-V": [-7.2, -3.5, -1.0], "PBE0-D3(BJ)": [-7.7, -3.9, -1.3], "r²SCAN-D4": [-7.7, -4.0, -1.3], "ωB97M(2)": [-8.3, -4.4, -1.7], "CCSD(T)": [-8.8, -4.8, -2.1]}}, "H2": {"fastest_at_400_°C": "H2 → 2 H", "log10 of a ceiling on the calculated channels' forward rate per second at 200, 300 and 400 °C": {"ωB97M-V": [-39.8, -31.6, -25.8], "PBE0-D3(BJ)": [-38.0, -30.1, -24.5], "r²SCAN-D4": [-39.4, -31.3, -25.6], "ωB97M(2)": [-39.8, -31.6, -25.8], "CCSD(T)": [-40.2, -31.9, -26.1]}}}}, "simulated_growth": {"about": "Simulated every 25 °C. Growth is the metal's atoms a nm² in the last cycle, and counts from 0.15. It's unlimited, as in chemical vapour deposition, if it's over 30 or if a dose of the precursor by itself still deposits over a quarter as much after 200 to 1,900 s of it, on the shared steps, which lack any traps or routes that this cycle's add. That deposit may then still be changing, by tenfold or more. What one reactant deposits otherwise is named at about that share, and etching is a net loss of the metal. Such rates assume an endless supply of gas. Self-limited growth needn't be saturated, since the cycle may clear the residues that stop a reactant by itself. A window is where growth is self-limited, the metal's share of the deposit is within 9 at.% of the film's, the precursor doesn't go on depositing with its residues, and no foreign solid is named. One is named only if it's favoured at the end of every dose (in unlimited growth, of the precursor's), among the elements and the incomplete set of compounds, nearly all binary, that were calculated. The face also has to hold over one atom a nm² of each of its foreign elements, even if only in whole ligands, so a solid may be favoured within a window too. Of several, the one that gains most for each of its atoms is named, though another may be more stable. Where the cycles swing, and no solid passes that test in all of them, one that passes it in over half of them is named. All four functionals put every checked deposition from a halide, a carbonyl or RuO4 too far uphill, by about half of its enthalpy's mean size, so a lack of growth, or etching, may be false even where they agree.", "doubt": "SiO leaves as fast as its vapour pressure in the model allows at 550 to 650 °C in rev-vdW-DF2; 550 to 650 °C in optB88-vdW; 425 °C in RPBE. That rate is an upper bound, and the pressure can be several powers of ten off, so any etching, onset or end of growth there is unsure. At 350 to 400 °C in rev-vdW-DF2; 350 °C in optB88-vdW the cycles don't settle, but swing, and their mean is given. Such swings need the model's uniform layer, and may not be real. In rev-vdW-DF2 at 300 to 400 °C a dose converts or removes nearly all of the main solid in the one layer within reach, so with a deeper reach it might go on. Near or below the simulated amounts of O*, DFT's layers rebuild the face or react, so their saturation is unsure, and a real face may go on reacting.", "rev-vdW-DF2": {"°C": [100, 150, 200, 250, 300, 350, 400], "Mo in a cycle": [0, 0.01, 0.23, 0.59, 1.1, 2.4, 4.1], "Si in a cycle": [0, 0.0079, 0.079, 0.21, 0.5, 3.5, 7.1], "Mo from the precursor alone": [0.0071, 0, 0, 0, -0.01, 0, 0], "still_changing_in_the_last_cycle": "75 and 150 °C", "where_the_layer_swings_from_cycle_to_cycle_so_that_the_last_ones'_mean_is_given": "350 to 475 °C", "at_175_°C_where_the_cycles_give_no_growth": {"left_on_each_nm2": {"O*": 13, "SiCl3*": 1.9, "SiO*": 0.88, "SiCl2OH*": 0.31}, "most_limiting_step": "SiCl3* + OH* → SiCl3OH*, in the dose and purge of Si2Cl6. Its barrier on the bare face is 0.93 eV. Made ten times faster both ways, it raises the growth a few cycles later from 0.12 to 0.22, the most of 16 tried that pile up no residue. Over the last 20 of 200 more cycles the mean growth is 0.21 with that haste, and 0.12 without."}}, "r²SCAN+rVV10": {"outcomes": {"50 to 175 °C": "no growth of Mo3Si, with solid SiO2 favoured", "200 to 325 °C": "self-limited growth, with solid SiO2 favoured", "350 to 525 °C": "self-limited growth, off the film's composition, with solid SiO2 favoured; a dose converts or removes nearly all of the main solid within reach, so the amounts may depend on that assumed depth", "550 to 650 °C": "self-limited growth, off the film's composition; a dose converts or removes nearly all of the main solid within reach, so the amounts may depend on that assumed depth"}, "°C": [100, 150, 200, 250, 300, 350, 400], "Mo in a cycle": [0, 0.084, 0.18, 0.23, 0.41, 0.92, 2.5], "Si in a cycle": [0, 0.034, 0.064, 0.079, 0.14, 0.51, 2.1], "Mo from the precursor alone": [0, 0.028, 0, 0, 0, 0, 0], "where_the_layer_swings_from_cycle_to_cycle_so_that_the_last_ones'_mean_is_given": "475 to 650 °C", "at_175_°C_where_the_cycles_give_no_growth": {"left_on_each_nm2": {"O*": 13, "SiCl3*": 0.48, "SiO*": 0.11}, "most_limiting_step": "SiCl2OH* + Cl* → SiCl3OH*, in the dose and purge of H2. Its barrier on the bare face is 1.00 eV. Made ten times faster both ways, it raises the growth a few cycles later from 0.14 to 0.55, the most of 18 tried that pile up no residue. Over the last 20 of 200 more cycles the mean growth is 0.57 with that haste, and 0.14 without."}}, "optB88-vdW": {"outcomes": {"50 to 200 °C": "no growth of Mo3Si, with solid SiO2 favoured", "225 °C": "self-limited growth, off the film's composition, with solid SiO2 favoured", "250 to 325 °C": "self-limited growth, with solid SiO2 favoured", "350 to 525 °C": "self-limited growth, off the film's composition, with solid SiO2 favoured; a dose converts or removes nearly all of the main solid within reach, so the amounts may depend on that assumed depth", "550 °C": "etching, with solid SiO2 favoured; a dose converts or removes nearly all of the main solid within reach, so the amounts may depend on that assumed depth", "575 to 650 °C": "etching; a dose converts or removes nearly all of the main solid within reach, so the amounts may depend on that assumed depth"}, "°C": [100, 150, 200, 250, 300, 350, 400], "Mo in a cycle": [0, 0.028, 0.15, 0.4, 0.45, 0.69, 0.73], "Si in a cycle": [0, 0.0096, 0.048, 0.081, 0.15, 0.42, 0.45], "Mo from the precursor alone": [0.008, 0, 0, 0, 0, 0, 0], "where_the_layer_swings_from_cycle_to_cycle_so_that_the_last_ones'_mean_is_given": "350 °C", "at_200_°C_where_the_cycles_give_no_growth": {"left_on_each_nm2": {"O*": 13, "SiCl3*": 1.1}, "most_limiting_step": "SiCl3* + OH* → SiCl3OH*, in the dose and purge of H2. Its barrier on the bare face is 0.91 eV. Made ten times faster both ways, it raises the growth a few cycles later from 0.15 to 0.38, the most of 15 tried that pile up no residue. Over the last 20 of 200 more cycles the mean growth is 0.38 with that haste, and 0.15 without."}}, "RPBE": {"outcomes": {"50 to 350 °C": "no growth of Mo3Si, with solid SiO2 favoured", "375 to 400 °C": "self-limited growth, off the film's composition, with solid SiO2 favoured", "425 to 500 °C": "self-limited growth, off the film's composition", "525 °C": "no growth of Mo3Si", "550 to 600 °C": "etching", "625 to 650 °C": "etching; a dose converts or removes nearly all of the main solid within reach, so the amounts may depend on that assumed depth"}, "°C": [100, 150, 200, 250, 300, 350, 400], "Mo in a cycle": [0, 0, 0, 0.011, 0.036, 0.096, 0.26], "Si in a cycle": [0, 0, 0, 0, 0, 0, 0], "Mo from the precursor alone": [0, 0, 0, 0, 0, 0, -0.032], "at_350_°C_where_the_cycles_give_no_growth": {"left_on_each_nm2": {"MoO2*": 3.8, "O*": 1.1}, "most_limiting_step": "2 OH* → H2O* + O*, in the dose and purge of H2. Its barrier on the bare face is 0.60 eV. Made ten times faster both ways, it raises the growth a few cycles later from 0.096 to 0.36, the most of 8 tried that pile up no residue. Over the last 20 of 200 more cycles the mean growth is 0.35 with that haste, and 0.096 without."}}, "rev-vdW-DF2, if every adsorbate crowds every other": {"50 to 275 °C": "no growth of Mo3Si, with solid SiO2 favoured", "300 to 375 °C": "self-limited growth, off the film's composition, with solid SiO2 favoured", "400 to 600 °C": "self-limited growth, off the film's composition", "625 to 650 °C": "etching; a dose converts or removes nearly all of the main solid within reach, so the amounts may depend on that assumed depth"}, "rev-vdW-DF2, if a metal atom can join or leave the film with one halogen, as at a kink": {"50 to 150 °C": "no growth of Mo3Si, with solid SiO2 favoured", "175 to 275 °C": "self-limited growth, with solid SiO2 favoured", "300 °C": "self-limited growth, off the film's composition, with solid SiO2 favoured; a dose converts or removes nearly all of the main solid within reach, so the amounts may depend on that assumed depth", "325 °C": "self-limited growth, off the film's composition, with solid SiO2 favoured", "350 to 475 °C": "self-limited growth, off the film's composition, with solid SiO2 favoured; a dose converts or removes nearly all of the main solid within reach, so the amounts may depend on that assumed depth", "500 to 550 °C": "self-limited growth, off the film's composition; a dose converts or removes nearly all of the main solid within reach, so the amounts may depend on that assumed depth", "575 to 650 °C": "etching; a dose converts or removes nearly all of the main solid within reach, so the amounts may depend on that assumed depth"}}, "one_simulated_cycle": {"about": "Cycle 16 of rev-vdW-DF2's simulation at 300 °C, on each nm². Only the largest amounts are given.", "doses": [{"dose": "MoO2Cl2", "gases_given_off_less_taken_up": {"MoO2Cl2(g)": -1.3, "MoOCl3(g)": 0.23, "SiCl4(g)": 0.011}, "left_after_its_purge": {"O*": 14, "SiO*": 1.1, "SiCl3*": 0.65}, "change_in_solids": {"Mo3Si(s)": 1.9, "Mo5Si3(s)": -0.94, "Mo(s)": 0.063}}, {"dose": "Si2Cl6", "gases_given_off_less_taken_up": {"Si2Cl6(g)": -2.4, "SiCl4(g)": 2.0, "SiCl2(g)": 0.7, "MoO2Cl2(g)": 0.0095}, "left_after_its_purge": {"O*": 14, "SiCl3*": 2.4, "SiO*": 1.5}, "change_in_solids": {"Mo3Si(s)": -0.052, "Mo(s)": -0.049, "Mo5Si3(s)": 0.04}}, {"dose": "H2", "gases_given_off_less_taken_up": {"H2(g)": -3.9, "HCl(g)": 2.2, "H2O(g)": 2.0, "SiHCl3(g)": 1.2, "SiCl3OH(g)": 0.44}, "left_after_its_purge": {"O*": 12, "SiO*": 0.85}, "change_in_solids": {"Mo3Si(s)": -1.7, "Mo5Si3(s)": 1.0}}]}, "simulated_window_up_to_400_°C": {"rev-vdW-DF2": "none", "r²SCAN+rVV10": "none", "optB88-vdW": "none", "RPBE": "none", "agreement": "No functional has one.", "rev-vdW-DF2, if every adsorbate crowds every other": "none", "rev-vdW-DF2, if a metal atom can join or leave the film with one halogen, as at a kink": "none", "self-limited growth, without the window's other conditions": {"rev-vdW-DF2": "200 to 400 °C", "r²SCAN+rVV10": "200 to 400 °C", "optB88-vdW": "225 to 400 °C", "RPBE": "375 to 400 °C"}}}